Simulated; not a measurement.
{"property": "hyperfine couplings of a paramagnetic defect, as ESR and ENDOR would see them", "host": "polar orthorhombic HfO₂", "formula": "HfO2", "defect": "Al on a site of Hf next to Si on a site of Hf", "symbol": "Al_Hf–Si_Hf", "charge": 0, "spin_S": "1/2", "method": "Every coupling is calculated by DFT, and not measured, in the plane-wave PAW program VASP 6.6.1 (a patched build), with the tensors as in Szász, Hornos, Marsman and Gali (Phys. Rev. B 88, 075202). Each is under its method's name: the screened hybrid HSE06; DD-PBE0, an unscreened hybrid with a share of 1/ε∞ = 0.212 of exact exchange (with ε∞ from r²SCAN in our DFT code); the meta-GGA r²SCAN; or the GGA PBEsol. With less exact exchange a trapped carrier tends to spread further. The cell has 144 sites, on r²SCAN's lattice from our DFT code, with the Γ point alone, a cutoff of 400 eV and the PAW files Al_GW, Hf_sv, O and Si_GW. The starting structure and the spin came from an earlier search over sites, shapes and spins, in r²SCAN and HSE06 in our DFT code. HSE06 relaxed it at that spin, aiming at forces under 0.05 eV/Å. Each method was then made self-consistent at that one structure and spin, from HSE06's orbitals. The contact term includes VASP's perturbative term for the core's polarisation at O, which VASP finds with a GGA's potential in every method. It leaves out the frozen core's polarisation at Al, Hf and Si. No quadrupole coupling is given for Hf, as the field gradient there depends too much on the PAW file or on spin–orbit coupling. The calculation is scalar-relativistic, with no spin–orbit coupling, and so has no g shift and no orbital term. It has no vibrations either. Nuclear spins, moments and abundances are from EasySpin's table, after Stone (IAEA INDC(NDS)-0658 and 0650).", "lab_check": "For nuclei other than transition-metal guests' own, the method passed its check against 73 measured couplings of 45 centres: HSE06's median error in a coupling's size was 7%, with 65 within 30%. DD-PBE0's was 7%, r²SCAN's 10% and PBEsol's 19%. HSE06's median error in 16 measured quadrupole couplings' sizes was 8%, and 58 of 71 centres had the point group of their source's model. Signs weren't checked, and many of the measured values were read from abstracts or from others' tables. Another 8 measured centres have no finished calculation.", "known_error": "In tests in HSE06 on a few centres, the largest coupling of the atom with the most spin changed by up to 7% in a cell twice as large (5 centres, in SiC, AlN, Si₃N₄ and HfO₂), by up to 3% with a higher cutoff and finer grids (9 centres), and by under 1% when relaxed further (10). In the first two of those tests, weaker couplings changed by up to 11% and 6%. All of those were at the Γ point. For five more centres in smaller cells of InGaZnO₄, In₂O₃ and ZnO, three of them at a mean-value point, the higher cutoff and finer grids changed none by over 4%. In narrower gaps the spin reaches further, and the errors are larger: for Se⁺ in Si, in PBEsol, 512 sites on a mesh changed the nearest Si's coupling by about 20%, and a weaker one by over a factor of two. Each PAW file was tested on a few small radicals or free ions, against all-electron X2C in PySCF in the same functional, with the coupling's operator by our own code. Each isotope below has VASP's error in a for the worst test with s-like spin, and for the worst with pure p or d spin, whose a comes from polarisation alone, where there was such a test. Those errors are percentages of the all-electron HSE06 value, and a positive one lies on the side away from zero. With p or d spin, much of r²SCAN's and PBEsol's difference from HSE06 in a is this error in the core's treatment, so b and the atoms' spins compare the functionals more fairly. The field gradients weren't tested in that way. Quadrupole couplings of B, Zn, Ga, Ge and In may be somewhat off. Searching 61 defects again, with three times the random moves, found a lower state at 7 of their 183 stable charges (4%).", "definitions": "Couplings are for H = S·A·I, with the state's whole spin S, and include the sign of the isotope's magnetic moment. The isotropic part a is the contact term. The axial part b is half of the dipolar principal value of largest size, so an axial tensor has a + 2b along its axis and a − b across it. At g = 2, 28.0 MHz splits a line by 1 mT. Vzz is the electric field gradient's principal value of largest size, and η is |Vxx − Vyy|/|Vzz|. In the methods other than HSE06, b and Vzz are from the principal values whose axes lie nearest to HSE06's. An atom's spin is the net spin, in electrons, of all the space that is nearer to it than to any other atom, so a vacancy's is shared among its neighbours. The parts by angular momentum are those within its PAW sphere, which misses much of a diffuse orbital and can take in some of a neighbour's. Places are in Å from the defect's middle. They and the axes are in the Cartesian frame of the primitive cell below. A small v is a vacancy.", "notes": ["The search met a lower state, at this charge or another, in which the host had rearranged further or another defect had formed. That state wasn't taken as a start.", "The quadrupole coupling of Al may be somewhat too small, through its PAW file.", "In the search for starts this host's cell held electrons even around isovalent Zr, so a weakly held electron may be partly the host's own."], "structure_in_HSE06": {"in_words": "One Al lies 0.33 Å from a 7-fold site of Hf, with 6 O at 1.86 to 2.31 Å. One Si lies 0.66 Å from a 7-fold site of Hf, with 4 O at 1.64 to 1.67 Å. Those two atoms are 3.99 Å apart.", "atoms_as_element_x_y_z_spin": ["Al 1.25 1.55 0.11 -0.01", "Si -1.25 -1.55 -0.11 0.00", "O -2.39 -2.59 -0.65 0.00", "O -1.02 -0.19 -1.03 0.06", "O 0.18 -2.20 -0.70 0.00", "O -1.02 -1.83 1.52 0.02", "O 0.18 2.86 -0.66 0.00", "O 2.77 2.36 -0.62 0.00", "O 1.53 2.28 1.84 0.16", "O 1.78 0.19 -1.14 0.00", "O -0.09 0.66 1.21 0.77", "O 2.36 -0.05 1.36 0.00", "O -3.05 0.02 1.33 0.00"]}, "spin_on_all_atoms_by_element": {"HSE06": {"Al": -0.01, "Hf": -0.01, "O": 1.03, "Si": 0.0}, "DD-PBE0": {"Al": -0.01, "Hf": -0.01, "O": 1.03, "Si": 0.0}, "r²SCAN": {"Al": -0.01, "Hf": -0.01, "O": 1.03, "Si": 0.0}, "PBEsol": {"Al": -0.01, "Hf": -0.01, "O": 1.02, "Si": 0.0}}, "isotopes": {"²⁷Al": {"I": "5/2", "γ/2π_MHz/T": 11.103, "Q_barn": 0.1466, "natural_abundance_percent": 100.0, "tests_on_radicals": {"with s-like spin": {"all_electron_a_in_HSE06_MHz": 640, "VASP's_error_percent": {"HSE06": -1, "r²SCAN": -5, "PBEsol": 0}}, "with pure p spin": {"all_electron_a_in_HSE06_MHz": -118, "VASP's_error_percent": {"HSE06": 4, "r²SCAN": 11, "PBEsol": -4}}, "VASP's_error_in_b_in_HSE06_percent": 0}}, "²⁹Si": {"I": "1/2", "γ/2π_MHz/T": -8.465, "natural_abundance_percent": 4.6832, "tests_on_radicals": {"with s-like spin": {"all_electron_a_in_HSE06_MHz": -416, "VASP's_error_percent": {"HSE06": 1, "r²SCAN": -5, "PBEsol": 2}}, "with pure p spin": {"all_electron_a_in_HSE06_MHz": -145, "VASP's_error_percent": {"HSE06": 3, "r²SCAN": -15, "PBEsol": 8}}, "VASP's_error_in_b_in_HSE06_percent": -1}}, "¹⁷O": {"I": "5/2", "γ/2π_MHz/T": -5.774, "Q_barn": -0.0256, "natural_abundance_percent": 0.038, "tests_on_radicals": {"with s-like spin": {"all_electron_a_in_HSE06_MHz": -275, "VASP's_error_percent": {"HSE06": 3, "r²SCAN": 15, "PBEsol": 6}}, "with pure p spin": {"all_electron_a_in_HSE06_MHz": -58.8, "VASP's_error_percent": {"HSE06": 5, "r²SCAN": 69, "PBEsol": 19}}, "VASP's_error_in_b_in_HSE06_percent": 2}}, "¹⁷⁷Hf": {"I": "7/2", "γ/2π_MHz/T": 1.728, "Q_barn": 3.37, "natural_abundance_percent": 18.6, "tests_on_radicals": {"with pure d spin": "none", "with s-like spin": {"all_electron_a_in_HSE06_MHz": 511, "VASP's_error_percent": {"HSE06": 10, "r²SCAN": 10, "PBEsol": 12}}, "VASP's_error_in_b_in_HSE06_percent": -7}}}, "about_the_shells": "No symmetry was imposed on the runs. The approximate point group has those of the crystal's operations that keep the nearby atoms within 0.07 Å (0.2 Å in a flexible network, if its bonds match), and the main spins and their couplings within 15%, in HSE06 or on a mesh if one was run. Spins and tensors are averaged over it, since the supercell and its k-point often have less symmetry than the defect. Where they split like nuclei by more than that, the group found is too low. A shell is the nuclei of one element that lie about as far from the defect's middle and whose principal values match within about 5% of the largest, by symmetry or by chance. Its values are their mean, and its place, neighbours and axis are those of one of them. Only the defect's own atoms, those with the most spin and the most strongly coupled are given, and none that lies nearly as close to the defect's image in the next cell. The values are for one frozen structure, whose spin can be gathered on fewer atoms than ESR finds. A real centre that hops or tunnels between like distortions shows their average, and one on another of the host's sites may differ.", "approximate_point_group": "C1", "shells": [{"nucleus": "²⁷Al", "count": 1, "role": "the defect's own", "place_Å": "1.25 1.55 0.11", "from_the_nearest_atom_with_the_most_spin_Å": 1.95, "neighbours": "5 O at 1.86 to 1.95 Å", "spin_on_each_atom": {"HSE06": -0.01, "DD-PBE0": -0.009, "r²SCAN": -0.009, "PBEsol": -0.007}, "spin_in_its_sphere_in_HSE06": {"s": -0.003, "p": -0.005, "d": -0.002}, "isotropic_a_MHz": {"HSE06": -26.4, "DD-PBE0": -25.9, "r²SCAN": -24.9, "PBEsol": -22.5}, "axial_b_MHz": {"HSE06": 0.85, "DD-PBE0": 0.83, "r²SCAN": 0.67, "PBEsol": 0.64}, "principal_values_in_HSE06_MHz": [-27.3, -27.2, -24.7], "axis_of_b_in_HSE06": "0.71 0.46 -0.54", "quadrupole_coupling_eQVzz/h_MHz": {"HSE06": -4.43, "DD-PBE0": -4.43, "r²SCAN": -4.3, "PBEsol": -4.57}, "η_in_HSE06": 0.81}, {"nucleus": "²⁹Si", "count": 1, "role": "the defect's own", "place_Å": "-1.25 -1.55 -0.11", "from_the_nearest_atom_with_the_most_spin_Å": 2.82, "neighbours": "4 O at 1.64 to 1.67 Å", "spin_on_each_atom": {"HSE06": -0.004, "DD-PBE0": -0.004, "r²SCAN": -0.004, "PBEsol": -0.002}, "spin_in_its_sphere_in_HSE06": {"p": -0.001, "d": -0.001}, "isotropic_a_MHz": {"HSE06": 3.16, "DD-PBE0": 3.1, "r²SCAN": 3.7, "PBEsol": 3.96}, "axial_b_MHz": {"HSE06": -0.34, "DD-PBE0": -0.34, "r²SCAN": -0.32, "PBEsol": -0.36}, "principal_values_in_HSE06_MHz": [3.66, 3.34, 2.47], "axis_of_b_in_HSE06": "0.47 0.79 0.40"}, {"nucleus": "¹⁷O", "count": 1, "role": "the one with the most spin in HSE06", "place_Å": "-0.09 0.66 1.21", "neighbours": "1 Al at 1.95 Å and 2 Hf at 2.25 to 2.41 Å", "spin_on_each_atom": {"HSE06": 0.766, "DD-PBE0": 0.745, "r²SCAN": 0.696, "PBEsol": 0.588}, "spin_in_its_sphere_in_HSE06": {"s": 0.012, "p": 0.635}, "isotropic_a_MHz": {"HSE06": -50.9, "DD-PBE0": -46.7, "r²SCAN": -91.1, "PBEsol": -27.3}, "core's_part_of_a_in_HSE06_MHz": 102, "axial_b_MHz": {"HSE06": -118, "DD-PBE0": -116, "r²SCAN": -109, "PBEsol": -90.0}, "principal_values_in_HSE06_MHz": [-288, 67.6, 67.3], "axis_of_b_in_HSE06": "0.51 0.59 0.62", "quadrupole_coupling_eQVzz/h_MHz": {"HSE06": -12.0, "DD-PBE0": -11.6, "r²SCAN": -10.6, "PBEsol": -8.18}, "η_in_HSE06": 0.17}, {"nucleus": "¹⁷O", "count": 1, "place_Å": "1.53 2.28 1.84", "from_the_nearest_atom_with_the_most_spin_Å": 2.38, "neighbours": "1 Al at 1.89 Å and 2 Hf at 2.07 to 2.20 Å", "spin_on_each_atom": {"HSE06": 0.161, "DD-PBE0": 0.172, "r²SCAN": 0.191, "PBEsol": 0.224}, "spin_in_its_sphere_in_HSE06": {"s": 0.005, "p": 0.142}, "isotropic_a_MHz": {"HSE06": -32.8, "DD-PBE0": -31.3, "r²SCAN": -40.1, "PBEsol": -23.2}, "core's_part_of_a_in_HSE06_MHz": 23.2, "axial_b_MHz": {"HSE06": -27.4, "DD-PBE0": -29.0, "r²SCAN": -31.7, "PBEsol": -35.1}, "principal_values_in_HSE06_MHz": [-87.6, -5.66, -5.1], "axis_of_b_in_HSE06": "0.73 0.68 0.00", "quadrupole_coupling_eQVzz/h_MHz": {"HSE06": -1.22, "DD-PBE0": -1.3, "r²SCAN": -1.45, "PBEsol": -1.93}, "η_in_HSE06": 0.19}, {"nucleus": "¹⁷O", "count": 1, "place_Å": "-1.02 -0.19 -1.03", "from_the_nearest_atom_with_the_most_spin_Å": 2.57, "neighbours": "1 Si at 1.66 Å and 2 Hf at 2.19 to 2.34 Å", "spin_on_each_atom": {"HSE06": 0.058, "DD-PBE0": 0.061, "r²SCAN": 0.073, "PBEsol": 0.091}, "spin_in_its_sphere_in_HSE06": {"s": 0.002, "p": 0.052}, "isotropic_a_MHz": {"HSE06": -15.7, "DD-PBE0": -15.1, "r²SCAN": -19.0, "PBEsol": -12.9}, "core's_part_of_a_in_HSE06_MHz": 8.47, "axial_b_MHz": {"HSE06": -10.5, "DD-PBE0": -11.0, "r²SCAN": -12.7, "PBEsol": -14.7}, "principal_values_in_HSE06_MHz": [-36.6, -5.32, -5.03], "axis_of_b_in_HSE06": "0.40 0.39 0.83", "quadrupole_coupling_eQVzz/h_MHz": {"HSE06": -4.48, "DD-PBE0": -4.42, "r²SCAN": -4.2, "PBEsol": -3.79}, "η_in_HSE06": 0.34}, {"nucleus": "¹⁷⁷Hf", "count": 1, "place_Å": "0.77 -0.96 2.52", "from_the_nearest_atom_with_the_most_spin_Å": 2.25, "neighbours": "7 O at 2.04 to 2.25 Å", "spin_on_each_atom": {"HSE06": -0.008, "DD-PBE0": -0.007, "r²SCAN": -0.008, "PBEsol": -0.006}, "spin_in_its_sphere_in_HSE06": {"p": -0.001, "d": -0.007}, "isotropic_a_MHz": {"HSE06": -13.6, "DD-PBE0": -13.1, "r²SCAN": -13.3, "PBEsol": -11.2}, "axial_b_MHz": {"HSE06": -0.54, "DD-PBE0": -0.51, "r²SCAN": -0.48, "PBEsol": -0.36}, "principal_values_in_HSE06_MHz": [-14.7, -13.3, -12.9], "axis_of_b_in_HSE06": "0.38 -0.48 0.79"}, {"nucleus": "¹⁷⁷Hf", "count": 1, "place_Å": "-1.99 1.32 2.54", "from_the_nearest_atom_with_the_most_spin_Å": 2.41, "neighbours": "7 O at 2.05 to 2.41 Å", "spin_on_each_atom": {"HSE06": -0.006, "DD-PBE0": -0.005, "r²SCAN": -0.006, "PBEsol": -0.005}, "spin_in_its_sphere_in_HSE06": {"d": -0.004}, "isotropic_a_MHz": {"HSE06": -9.44, "DD-PBE0": -9.13, "r²SCAN": -9.46, "PBEsol": -8.34}, "axial_b_MHz": {"HSE06": -0.49, "DD-PBE0": -0.47, "r²SCAN": -0.51, "PBEsol": -0.4}, "principal_values_in_HSE06_MHz": [-10.4, -9.07, -8.83], "axis_of_b_in_HSE06": "-0.63 0.35 0.69"}, {"nucleus": "¹⁷O", "count": 1, "place_Å": "-1.02 -1.83 1.52", "from_the_nearest_atom_with_the_most_spin_Å": 2.67, "neighbours": "1 Si at 1.67 Å and 2 Hf at 2.22 to 2.33 Å", "spin_on_each_atom": {"HSE06": 0.016, "DD-PBE0": 0.017, "r²SCAN": 0.018, "PBEsol": 0.02}, "spin_in_its_sphere_in_HSE06": {"p": 0.015}, "isotropic_a_MHz": {"HSE06": -2.33, "DD-PBE0": -2.13, "r²SCAN": -2.79, "PBEsol": -1.56}, "core's_part_of_a_in_HSE06_MHz": 2.49, "axial_b_MHz": {"HSE06": -3.4, "DD-PBE0": -3.43, "r²SCAN": -3.57, "PBEsol": -3.53}, "principal_values_in_HSE06_MHz": [-9.12, 1.13, 1.01], "axis_of_b_in_HSE06": "0.36 0.93 -0.08", "quadrupole_coupling_eQVzz/h_MHz": {"HSE06": 4.48, "DD-PBE0": 4.44, "r²SCAN": 4.31, "PBEsol": 4.12}, "η_in_HSE06": 0.92}], "agreement_between_methods": {"about": "Each is against HSE06. The overlap is 1 − Σ|s − s′|/Σ(|s| + |s′|) over all atoms, and is 1 where their spins are the same. The counts and the mean are over the shells above that have a principal value of 5 MHz or more in HSE06, and the mean is of the changes' sizes, in the principal value whose axis lies nearest to that of HSE06's largest. DD-PBE0 has nearly HSE06's share of exact exchange in this host, so their agreement is little test.", "DD-PBE0": {"overlap_of_the_atoms'_spins": 0.98, "shells_with_the_same_sign_of_a": "7 of 7", "same_strongest_shell": true, "mean_change_in_the_largest_principal_value_percent": 2}, "r²SCAN": {"overlap_of_the_atoms'_spins": 0.93, "shells_with_the_same_sign_of_a": "7 of 7", "same_strongest_shell": true, "mean_change_in_the_largest_principal_value_percent": 9}, "PBEsol": {"overlap_of_the_atoms'_spins": 0.83, "shells_with_the_same_sign_of_a": "7 of 7", "same_strongest_shell": true, "mean_change_in_the_largest_principal_value_percent": 14}}, "host_crystal": {"space_group": "Pca2_1", "primitive_cell_Å": ["0.0000 5.0301 0.0000", "0.0000 0.0000 5.0588", "5.2461 0.0000 0.0000"], "supercell_matrix": [[-2, 1, -1], [1, -2, -1], [-1, -2, 1]], "nearest_image_Å": 12.4}, "run_times": ["a rough start in PBEsol or PBEsol+U, an HSE06 relaxation, and the couplings in HSE06 and then in the three other methods, in VASP (144 atoms): 6,992 s on 16 vCPUs (Intel Xeon)."]}